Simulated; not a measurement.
{"step": "Mo(Cp)* → Mo* + (Cp)*", "abbreviations": {"Cp": "cyclopentadienyl, C5H5"}, "face": "hexagonal MoSi₂(10-11)", "about": "Part of a network of reactions for the thermal atomic layer deposition of MoSi2 on itself. The slab was cut from the crystal at rev-vdW-DF2's lattice (a = 4.612, c = 6.600 Å), and is 6.8 Å thick, with its lowest 45% of atoms held and Si outermost. In rev-vdW-DF2 it had the lowest surface energy, by only 0.7%, of 24 endings of 6 low-index faces that aren't polar, each in its smallest cell, at chemical potentials midway between those of the film's equilibria with its two neighbouring solids. In rev-vdW-DF2's tests of this slab with Cl, CO and an adatom, a finer k-mesh than the energies' moved an energy of adsorption by up to 0.02 eV (1.5%), a wider cell (where the site was the same) by 0.02 eV (1.3%), and more held layers by 0.03 eV (2.0%), where the percentages are of those energies' mean size. The solid MoSi2 of a cycle's reactions is the usual form, against which this one's static energy is +0.028 eV an atom in rev-vdW-DF2. The film is taken to be this form of the crystal, though it may grow in another, or be amorphous.", "method": "Plane-wave PAW DFT in our DFT code. rev-vdW-DF2 made the structures and vibrations, from starts that learned potentials proposed, and r²SCAN+rVV10, optB88-vdW and RPBE are single points on those structures. optB88-vdW is close kin to rev-vdW-DF2, so their agreement shows little, and RPBE has no dispersion, so it binds large fragments too weakly. A star marks what is adsorbed. Each fragment is alone in its cell on a clean face, where a film that grows is crowded and rough. Energies are electronic, with no zero-point energy unless they say so. The slab is Mo18Si42, with its lowest 27 atoms held, in a cell of 1.07 nm² by 25 Å, with a dipole correction. Its k-mesh is 2×2 shifted for structures and 3×3 for energies, which are extrapolated from a Gaussian smearing of 0.2 eV. Each energy had a search for lower electronic states. rev-vdW-DF2's also tested for a magnet, and the other methods have spin only where it found one. Wavenumbers are with the slab held still, so by the reduced mass the stretch of a bond to one of its atoms is too low, by up to about half where that atom is much the lighter. Reactants and products are each at their lowest found, and apart, from runs that aren't among those timed here. Atoms count as bonded within 1.22 times the sum of their covalent radii plus 0.1 Å, and hollows of different stacking aren't told apart.", "search": "The learned potential PET-MAD began 64 scans, and refined the lowest. Another learned potential climbed from 32 copies of the lowest tops. DFT tried 2 of the lowest paths, and a lower one may exist. Moves between sites and conformers are taken to be faster than the step. One calculator jumped between all these structures, which is the likely cause of any warning on its trajectory's energy.", "known_errors": ["Against 15 barriers of small molecules on Ru, Rh, Ir and NiAl, derived from measurements (three are those of functionals that match molecular beams, one of them RPBE), the mean absolute error was 0.41 eV (46% of the mean size) in rev-vdW-DF2, 0.50 (55%) in r²SCAN+rVV10, 0.35 (39%) in optB88-vdW and 0.16 (18%) in RPBE. On average rev-vdW-DF2 put the 7 from the gas 0.56 eV (77%) too low, the 5 splittings on the surface 0.29 eV (31%) too low and the 3 recombinations 0.28 eV (22%) too high. In rev-vdW-DF2, 29 differences between them of over 0.2 eV (0.87 on average) were 58% off, and 86% had the right sign. So rev-vdW-DF2 missed our pass mark (0.2 eV and 25%, with differences under 50% off and 85% right in sign). RPBE met it. Trends between faces are barely tested. No measured case had a halogen, a precursor or a large ligand, or was on Mo or a silicide.", "In all 26 whole reactions that were checked against tabulated enthalpies (of metal halides, carbonyls and RuO₄), all four methods put the way from the gaseous precursor to the film too far uphill, by a mean 1.6 to 1.9 eV a molecule (47% to 57% of the mean size). Their spread doesn't show this error, and how it's shared among the steps is unknown.", "A random 162 steps were searched again on PET-MAD alone, about three times as hard and from another seed. In rev-vdW-DF2 its top was over 0.1 eV lower (about 14% of a typical barrier) in 24, and that much higher in 11. Only 10 of the lower ones were converged saddles that lead to the products, and those were at most 0.5 eV lower.", "As a test of the program alone, VASP made r²SCAN+rVV10 single points on the same structures for 1099 steps of smaller fragments without spin. Its barriers differed from our DFT code's by a mean 0.004 eV (0.6% of their mean size), and by at most 0.03."], "outcome": "On the lowest proposed path DFT couldn't converge this step's saddle, so the barrier is only an estimate, which may be too high or too low. The top is no stationary point: DFT relaxed it with its reacting coordinates held where PET-MAD's path was highest, and with springs on any other bond within the adsorbate that was about to part. ", "reaction_energy_eV": {"rev-vdW-DF2": 2.17, "r²SCAN+rVV10": 2.43, "optB88-vdW": 2.08, "RPBE": 2.24, "range": "0.35 eV, 16% of their mean size (0.35 eV without RPBE)", "signs": "agree"}, "in_rev-vdW-DF2": {"apart": {"Mo(Cp)*": "Mo to 1 Mo and 4 Si", "Mo*": "Mo to 2 Mo and 4 Si", "(Cp)*": "C to 1 Si (×2)"}, "at_the_top": {"bonds_to_the_slab_Å": {"Mo1–Si(s)": [2.42, 2.46, 2.49, 2.56], "Mo1–Mo(s)": [2.44], "C8–Si(s)": [2.3], "C10–Si(s)": [2.07]}, "own_bonds_Å": {"C2–C4": 1.39, "C4–C6": 1.41, "C6–C8": 1.42, "C2–C10": 1.45, "C8–C10": 1.5}, "bader_charge_e": -0.45, "bader_charges_e": {"Mo1": 0.13, "C2": -0.06, "C4": -0.02, "C6": -0.03, "C8": -0.23, "C10": -0.46}, "work_function_eV": {"clean": 5.07, "with_it": 4.05}, "d_band_centre_of_the_bonded_atoms_when_clean_eV": -0.28, "largest_move_of_a_slab_atom_Å": 0.36, "wavenumbers_cm-1": "51 57 76 110 130 193 205 228 259 551 578 730 768 778 809 830 895 910 947 1002 1047 1065 1085 1199 1261 1342 1400 1446 2679 3097 3112 3126 3143", "structure_Å": "Mo1 0.00 0.00 0.67; C2 -1.88 -3.00 2.29; H3 -2.80 -2.43 2.26; C4 -1.73 -4.35 2.60; H5 -2.55 -5.03 2.84; C6 -0.38 -4.71 2.51; H7 0.03 -5.70 2.70; C8 0.39 -3.61 2.04; H9 1.42 -3.42 2.31; C10 -0.58 -2.47 1.90; H11 -0.26 -1.51 2.38; Mo(s) 0.06 1.01 -1.55; Si(s) 1.19 -1.37 -0.93; Si(s) -2.20 -0.15 -0.41; Si(s) 2.28 0.81 0.10; Si(s) -0.98 -2.23 -0.12; Si(s) 1.00 -4.37 -0.05"}}, "run_times": ["a search for a fragment's poses with the learned potential PET-MAD (71 atoms): 543 s on 16 vCPUs (AMD EPYC).", "a search for a step's saddles with the learned potential PET-MAD (71 atoms): 2,870 s on 16 vCPUs (Intel Xeon).", "rev-vdW-DF2 search for a saddle and its ends in our DFT code, with the learned potential PET-MAD choosing the steps, 2 runs (71 atoms): 1,486 to 1,824 s each on 16 vCPUs (Intel Xeon).", "rev-vdW-DF2 relaxation of a slab in our DFT code (60 atoms): 35 s on 16 vCPUs (Intel Xeon).", "rev-vdW-DF2 single point on a slab in our DFT code, with a search for lower electronic states, 3 runs (60 to 71 atoms): 21 to 162 s each on 16 vCPUs (AMD EPYC, Intel Xeon).", "r²SCAN+rVV10 single point on a slab in our DFT code, with a search for lower electronic states, 2 runs (60 to 71 atoms): 78 to 94 s each on 16 vCPUs (AMD EPYC, Intel Xeon).", "optB88-vdW single point on a slab in our DFT code, with a search for lower electronic states, 2 runs (60 to 71 atoms): 38 to 43 s each on 16 vCPUs (AMD EPYC, Intel Xeon).", "RPBE single point on a slab in our DFT code, with a search for lower electronic states, 2 runs (60 to 71 atoms): 33 s each on 16 vCPUs (Intel Xeon).", "searches for saddles and their ends with a learned potential, and not DFT (71 atoms): 33 s on one shared H100.", "rev-vdW-DF2 force constants of an adsorbate by finite differences in our DFT code, 2 runs (71 atoms): 300 to 518 s each on 16 vCPUs (AMD EPYC, Intel Xeon)."]}